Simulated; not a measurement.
{"formula": "MgNi2SbO6", "space_group": "R3", "property": "plasma frequency and Fermi velocity", "method": {"name": "r²SCAN+U (U = 2.4 eV on Ni)", "program": "The DFT code and BoltzTraP2 26.3.1", "known_error": "In our tests on 28 metals, its plasma frequencies missed the measured ones by 13% in the median and were mostly too high, most of all in the magnets Fe and FeSn, at 1.7 and 2.6 times the measured."}, "notes": ["BoltzTraP2 interpolated the bands from 371 irreducible k-points. The sums over the Fermi surface are at 300 K, without spin–orbit coupling. The plasma frequency is Drude's, unscreened. All electrons are taken to have one mean free path λ, which isn't calculated. Correlations that make electrons heavier are left out.", "These figures depend on the U, and this method can leave a real Mott insulator metallic.", "These are the figures of the magnetic order that is given, and can change much with that order.", "The remaining notes are on the crystal's structure and ground state.", "r²SCAN+U can choose the wrong magnetic order, or give one to a crystal that really has none."], "caution": "The crystal's structure or ground state is in some doubt; see the notes after the results.", "structure": {"cell": {"a": 5.081, "c": 13.834}, "sites": [["Mg", "3a", 0, 0, 0], ["Ni", "3a", 0, 0, 0.2021], ["Ni", "3a", 0, 0, 0.7067], ["Sb", "3a", 0, 0, 0.5074], ["O", "9b", 0.0045, 0.3096, 0.1082], ["O", "9b", 0.0423, 0.6805, 0.2708]], "relaxed_in": "r²SCAN+U (U = 2.4 eV on Ni)", "starting_structure": "a calculated one from the Alexandria database"}, "values": {"plasma_frequency_eV": 1.61, "rms_fermi_velocity_1e5_m_per_s": 2.25, "resistivity_times_mean_free_path_1e-16_ohm_m2": 45.8, "lowest_plasma_frequency_eV": 1.48, "highest_plasma_frequency_eV": 1.84, "resistivity_times_mean_free_path_along_best_axis_1e-16_ohm_m2": 37.4, "resistivity_times_mean_free_path_along_worst_axis_1e-16_ohm_m2": 51.6, "spin_polarisation_of_current_percent": 100}, "ground_state": {"method": "r²SCAN+U", "program": "dft", "energy_above_hull_meV_per_atom": 31, "magnetic_order": "ferromagnetic", "kind_of_order_is_decided_in_this_method": false}, "notes_on_the_results": {"notes": ["The plasma frequency is 1.48 eV in the ab plane and 1.84 along c, with a root mean square of 1.61.", "The resistivity times λ is 51.6 × 10⁻¹⁶ Ω m² in the ab plane and 37.4 along c, with a harmonic mean of 45.8.", "The mean plasma frequency is 1.61 eV for the majority spin and 0.00 eV for the minority spin, which add in squares. In these sums the two spins have 0.20 and 0.00 states per eV and atom. With one relaxation time, the current's spin polarisation is 100%, in favour of the majority spin.", "The remaining notes are on the crystal's structure and ground state.", "The magnetic order is undecided, since the lowest states are too close to rank with confidence.", "The Ni ions lie on a symmetry axis and, by a rough count from the net moment, may have their d level partly filled, and no run started from a Jahn–Teller distortion that alternates from ion to ion. So r²SCAN+U could have missed a gap that needs such a distortion, or an order of the orbitals or charges.", "The crystal comes out as a metal with its U, which suits insulators: a U favours moments, and an order of charges or orbitals that would open a gap can be missed."]}, "run_times": {"this_property": ["r²SCAN+U single point with band energies, 3 runs (10 atoms, 10×10×10 k-mesh, spin-polarised): from 27 s (bands at 125 k-points) to 39 s (bands at 371 k-points) on 16 vCPUs (AMD EPYC), summing to 1.7 min.", "BoltzTraP2, band interpolation and Boltzmann transport, 2 runs (10 atoms, 3 bands): 3 s (125 irreducible k-points) and 3 s (371 irreducible k-points) on 4 vCPUs (AMD EPYC).", "Together these used 27 vCPU-minutes."]}}